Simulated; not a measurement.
{"title": "GeCl₄ leaving (*Si)GeCl₃, with a neighbour's Cl, on Si₀.₅Ge₀.₅(100)-(2×1), with one Cl on each dimer atom (after 2 Cl₂), at site 5", "sort": "elimination of a saturated product", "process": "chemical etching, by neutral molecules or atoms in a vacuum, with no ions, light or solvent", "equation": "(*Si)GeCl₃ + *Ge–Cl → *Si + *Ge + GeCl₄(g)", "notation": "A star marks an atom that is bound to the rest of the solid, a dot a dangling bond, and (g) one molecule or atom in the gas.", "surface": "Si₀.₅Ge₀.₅(100)-(2×1), with one Cl on each dimer atom. The surface had already been through (*Ge)(*Si)(*SiCl)GeCl + Cl₂(g) → (*Ge)(*Si)GeCl₂ + *SiCl₂. Then came (*Ge)(*Si)GeCl₂ + Cl₂(g) → (*Si)GeCl₃ + *GeCl. Each earlier step gave the lowest such product that a search found, whatever its barrier.", "series": [{"series": "A surface atom takes a neighbour's end group (the atom's end groups: Cl₃; the atom's bonds to the solid: 1; the earlier steps: 2 × Cl₂; the group that moves: Cl)", "what_changes": "the surface and its site", "here": "Si₀.₅Ge₀.₅(100)-(2×1), with one Cl on each dimer atom; site 5; (*Si)GeCl₃"}, {"series": "A surface atom takes a neighbour's end group (the surface: Si₀.₅Ge₀.₅(100)-(2×1), with one X on each dimer atom; the site: atom 54, (*Si)GeX₃; the atom's end groups: X₃; the atom's bonds to the solid: 1; the earlier steps: 2 × X₂; the group that moves: X)", "what_changes": "the halogen X", "here": "Cl"}], "method": {"slab": "The slab was cut from the bulk crystal, with 7 atomic layers and an H-capped back. The lowest 2 layers and their H are held. For this record DFT relaxed all but the 32 held atoms of the slab's 84 (Ge₂₈Si₂₈H₁₆Cl₁₂), in a periodic cell of 11.07 by 11.07 Å at 90° (1.22 nm²) that is 27.5 Å high. The cell's sides and the held atoms' places were set beforehand, with our DFT code, another plane-wave PAW code.", "dft": "Plane-wave PAW DFT in VASP 6.6.1, with a cutoff of 500 eV, a 2×2 mesh of k-points shifted from Γ by 0.5 and 0.5 of a step, Gaussian smearing of 0.01 eV and a dipole correction. Each gas is one molecule in a box, at the same cutoff. The PAW datasets are VASP's Cl_h, Ge_GW, Ge_d, H_GW and Si, whose projectors are applied in real space on slabs. Of an element's two, the one with the d shell as valence is for its atoms in the bonds that the search named, those that leave, those bound to N, O or F before the step, and a gas's. Structures were converged on r²SCAN+rVV10's own forces, to 0.03 eV/Å unless a doubt says otherwise, by our optimiser, in which a learned potential only chooses the next point. Each energy is then a single point from a fresh start, with its total moment held at a whole number. Where a closed shell on a slab had orbitals that polarise easily, or a narrow gap, a start with opposed moments was tried too, and a triplet if that won, if the gap was narrow or, in r²SCAN+rVV10, if one atom had filled and empty levels close together. A molecule with a small gap was tried at other total moments. Other methods began from r²SCAN+rVV10's moments, and on a slab kept an open shell's total. The lowest state is given, and that search can miss a lower one. The values in HSE06-D3(BJ), rev-vdW-DF2 and RPBE are such single points on r²SCAN+rVV10's structures, and not those methods' own minima or saddles. RPBE has no dispersion term, so can put a state that dispersion binds, as it does a large adsorbed molecule, far too high. Short launches in RPBE start each run, seed its spins, and print the charges of r²SCAN+rVV10's orbitals, which they then hold still. Their energies and forces, of which VASP can warn, aren't used. HSE06's exact exchange is on VASP's coarser grid (PRECFOCK = Fast), which by an estimate puts about 1% of such cases off by 0.02 to 0.05 eV, or over 10% of a small value.", "search": "Paths were searched with the potential PET-MAD (PET-MAD-S 1.6, learned from r²SCAN without spin), with D3(BJ) added. From 3 choices of reacting atoms it relaxed 96 poses with the bonds half made, tried to climb from 3 of them to saddles, and drove the bonds from 10 other starts, and found 11 paths, repeats included. 3 of the lowest paths were then tried in DFT. The record gives the lowest, preferring those without side reactions. Each saddle has a negative curvature in DFT, and was followed down on both sides. A lower path, or another reaction altogether, may exist. Beside those counts, a second search from 23 new starts, with another learned potential, offered DFT two further paths. The path that is given came from it. The lowest product was also sought by a second search, from new starts.", "clusters": "A value “on a cluster” is the slab's in HSE06-D3(BJ), plus the named method's less HSE06-D3(BJ)'s on H18Cl4Ge6Si6, which is cut from each structure around the reacting atoms, with H on its 18 cut bonds. A gas is its own cluster. Those runs are PySCF's, all-electron and scalar-relativistic (X2C), with density fitting and no counterpoise correction. The functionals are in x2c-TZVPPall with added diffuse functions, and the VV10 and rVV10 terms are evaluated on densities that were converged without them. Whatever the cluster leaves out, such as most of a molecule's binding by dispersion, stays the hybrid's. As a test of the cut, the change from r²SCAN+rVV10 to HSE06-D3(BJ) in the reaction energy differs by 0.10 eV between cluster and slab, or 19% of that value. In six steps of deposition, ωB97M-V's values on a cluster lay a mean 0.07 eV (6%) from its values on the whole slab in our DFT code, mostly binding more, and 0.19 eV (25%) for one adsorption.", "zero_point_terms": "They are harmonic, from the vibrations of 13 atoms at and around the reacting bonds, with all the others held. DFT's are from central differences of 0.03 Å, which soften the turning of an X–H, so that a free H₂'s or HF's reads up to about 200i cm⁻¹. "}, "known_errors": ["Against seven measured activation energies of eliminations from silanes, halodisilanes and germanes in the gas, r²SCAN+rVV10 with zero-point terms was off by 0.18 eV on average (8%), and missed our mark on the changes between like reactions (0.28 eV off, or about 100% of their mean size). On those molecules ωB97M-V (7%) and CCSD(T) (5%) met our marks. Taking SiF₂, SiCl₂, GeCl₂ or GeBr₂ out of a whole dimer on a perfect (100) terrace needed about twice the energy that their measured desorption temperatures imply (2.1 eV or 93% more, for an assumed prefactor of 10¹⁴ per second), which missed our mark, so a real face probably loses them by another route. These checks, and any counts of repeated searches, are from calculations in our DFT code, another code. The quickest 26 of 28 steps that were searched afresh in both codes had the same sort of outcome, though in one a search found only a part of the path. Their r²SCAN+rVV10 barriers and other energies differed by a mean 0.018 eV (under 2%), and by at most 0.05 eV but for two reaction energies (0.13 and 0.28 eV), whose searches probably found different products. The other 2 weren't compared.", "In a random 44 steps with a whole barrier, a harder search from another seed moved that by a mean 0.04 eV (3%), and lowered no highest saddle by over 0.05 eV, but in two it found only a barrier 0.3 or 0.5 eV (5 or 48%) higher. Of eight with a partial or stray path, it lowered one by 1.05 eV (75% of those barriers' mean). Of 11 with no barrier, it gave a saddle in one. ", "Energies are electronic ones, extrapolated to no smearing, with no zero-point, thermal or entropy terms and no spin–orbit coupling. They hold for this slab and coverage, and the slab's size wasn't varied for this case.", "A surface that earlier steps prepared may not be in its lowest form. ", "The earlier steps leave the group in a pit, where its neighbours' new atoms can press on it, and its leaving relieves that strain. "], "doubts": ["The alloy is one random arrangement, with each layer half Ge and every dimer Si–Ge, whereas Ge gathers at a real face.", "Some of these results are doubtful; see the notes after them."], "reacting_bonds": {"mechanism_searched": "The reacting Ge atom takes Cl from a nearby atom, and leaves. The two atoms that lose a bond are free to join.", "site_and_mechanism": "from a nearby atom", "bonds_to_form": ["Ge54–Cl84"], "bonds_to_break": ["Ge46–Cl84", "Ge54–Si43"], "pairs_that_the_search_drew_together": ["Ge46–Si43"]}, "outcome": "One saddle was found on the path. The step's largest rise is from the path's end to the products apart.", "values": [{"quantity": "barrier, for a later part of the step", "definition": "The energy of the saddle less that of the path's start.", "eV": {"r²SCAN+rVV10": 0.23, "HSE06-D3(BJ)": 0.32, "rev-vdW-DF2": 0.1, "RPBE": 0.3, "ωB97M-V on a cluster": null}, "agreement": "The slab's 3 methods with dispersion span 0.22 eV, or 96% of r²SCAN+rVV10's value.", "zero_point_term_to_add_eV": {"r²SCAN+rVV10": -0.01}}, {"quantity": "reverse barrier, for a part of the step", "definition": "The energy of the saddle less that of the path's end.", "eV": {"r²SCAN+rVV10": 0.72, "HSE06-D3(BJ)": 0.83, "rev-vdW-DF2": 0.76, "RPBE": 1.06, "ωB97M-V on a cluster": null}, "agreement": "The slab's 3 methods with dispersion span 0.11 eV, or 15% of r²SCAN+rVV10's value.", "zero_point_term_to_add_eV": {"r²SCAN+rVV10": -0.01}}, {"quantity": "largest rise", "definition": "Each method's own largest rise from one state to a later one, between the reactants and the products, among the states that it calculated. In r²SCAN+rVV10 it's from the path's end to the products apart.", "eV": {"r²SCAN+rVV10": 0.26, "HSE06-D3(BJ)": 0.38, "rev-vdW-DF2": 0.26, "RPBE": 0.3, "ωB97M-V on a cluster": 0.31}, "agreement": "The slab's 3 methods with dispersion span 0.12 eV, or 46% of r²SCAN+rVV10's value.", "zero_point_term_to_add_eV": {"r²SCAN+rVV10": -0.01}}, {"quantity": "reaction energy", "definition": "The energy of the products apart less that of the surface before the step. It's negative where the step releases energy. The surface after is the lowest of 2 relaxed forms.", "eV": {"r²SCAN+rVV10": -0.51, "HSE06-D3(BJ)": -0.34, "rev-vdW-DF2": -0.64, "RPBE": -3.1, "ωB97M-V on a cluster": -0.23}, "agreement": "The slab's 3 methods with dispersion agree on the sign, and span 0.30 eV, or 59% of r²SCAN+rVV10's value. RPBE, without dispersion, has the same sign as r²SCAN+rVV10.", "zero_point_term_to_add_eV": {"r²SCAN+rVV10": -0.05}}, {"quantity": "reaction energy before anything leaves", "definition": "The energy of the path's end less that of the surface before the step.", "eV": {"r²SCAN+rVV10": -0.77, "HSE06-D3(BJ)": -0.72, "rev-vdW-DF2": -0.9, "RPBE": -2.41, "ωB97M-V on a cluster": -0.55}, "agreement": "The slab's 3 methods with dispersion agree on the sign, and span 0.18 eV, or 23% of r²SCAN+rVV10's value. RPBE, without dispersion, has the same sign as r²SCAN+rVV10.", "zero_point_term_to_add_eV": {"r²SCAN+rVV10": -0.04}}, {"quantity": "desorption energy of what leaves", "definition": "The energy of the products apart less that of the path's end. It includes the surface's relaxation afterwards, and no barrier to it was searched for.", "eV": {"r²SCAN+rVV10": 0.26, "HSE06-D3(BJ)": 0.38, "rev-vdW-DF2": 0.26, "RPBE": -0.69, "ωB97M-V on a cluster": 0.31}, "agreement": "The slab's 3 methods with dispersion agree on the sign, and span 0.12 eV, or 46% of r²SCAN+rVV10's value. RPBE, without dispersion, has the opposite sign to r²SCAN+rVV10.", "zero_point_term_to_add_eV": {"r²SCAN+rVV10": -0.01}}], "notes": ["A separate search over sites and conformers found no product of this equation alone that lies more than 0.05 eV below this path's.", "No rate is given, since the barrier or the vibrations that were calculated don't support one.", "ωB97M-V on a cluster gave no energy for the path's start and the saddle. A closed shell or a doublet on the cluster can't stand for the slab's spin."], "states": {"about": "All of these are r²SCAN+rVV10's, unless a key names another method. An atom's number is its place in the cell, and a bonded neighbour is any atom within about 1.3 times the sum of the covalent radii, which at a saddle can be a mere contact. Energies count from the surface before the step, with any arriving gas far away. An imaginary wavenumber is from DFT's curvature along a direction that the optimiser's model gave, so its size is roughly a lower limit. An atom's moment is that within its Voronoi cell. A slab's gap and edges are those of the whole thin slab at its k-points, surface states and underside included, so they aren't the material's own. Those points omit Γ, so they can overstate even the slab's gap, and serve only to compare states. Where a molecule has no bound empty level, its LUMO is a state of its box. The dipole is the whole cell's, and is positive where its positive end is on top. Bader's charges are left out where their basins were doubtful, and on a slab with covalent bonds between like atoms, where their signs can mislead. Hirshfeld's are on another scale, and are usually several times smaller. ", "in_order": [{"state": "the surface before the step", "is": "a minimum", "energy_eV": 0.0, "lengths_Å": {"Ge54–Cl84": 2.78, "Ge46–Cl84": 2.24, "Ge54–Si43": 2.53, "Ge46–Si43": 4.36}, "bonded_neighbours_Å": {"Si43": "Si51 2.38, Si35 2.43, Si34 2.45, Ge54 2.53", "Ge46": "Cl84 2.24, Si53 2.36, Ge33 2.41, Ge38 2.46", "Ge54": "Cl83 2.18, Cl78 2.18, Cl81 2.19, Cl84 2.78, Si43 2.53", "Cl84": "Ge46 2.24, Ge54 2.78"}, "hirshfeld_charges_e": {"Si43": 0.02, "Ge46": 0.08, "Ge54": 0.25, "Cl84": -0.07}, "gap_eV": {"r²SCAN+rVV10": 1.53, "HSE06-D3(BJ)": 1.97}, "band_edges_from_the_vacuum_eV": {"r²SCAN+rVV10": {"highest_filled": -6.57, "lowest_empty": -5.03}, "HSE06-D3(BJ)": {"highest_filled": -6.84, "lowest_empty": -4.87}}, "dipole_e_Å": -1.06}, {"state": "the path's start", "is": "a minimum", "energy_eV": -0.27, "lengths_Å": {"Ge54–Cl84": 3.44, "Ge46–Cl84": 2.23, "Ge54–Si43": 5.89, "Ge46–Si43": 4.19}, "bonded_neighbours_Å": {"Si43": "Si51 2.32, Si35 2.33, Si34 2.35", "Ge46": "Cl84 2.23, Si53 2.39, Ge33 2.42, Ge38 2.46", "Ge54": "Cl83 2.16, Cl81 2.16, Cl78 2.16", "Cl84": "Ge46 2.23"}, "hirshfeld_charges_e": {"Si43": 0.01, "Ge46": 0.09, "Ge54": 0.3, "Cl84": -0.09}, "moments_muB": {"cell": 0.0, "Si43": -0.57, "Ge54": 0.48, "Cl83": 0.15, "Cl78": 0.14}, "gap_eV": {"r²SCAN+rVV10": 0.86, "HSE06-D3(BJ)": 1.24}, "dipole_e_Å": -1.14}, {"state": "the saddle", "is": "a saddle", "energy_eV": -0.05, "lengths_Å": {"Ge54–Cl84": 2.59, "Ge46–Cl84": 2.41, "Ge54–Si43": 5.5, "Ge46–Si43": 4.0}, "angles_deg": {"Ge46–Cl84–Ge54": 143, "Si43–Ge54–Cl84": 31}, "bonded_neighbours_Å": {"Si43": "Si51 2.34, Si35 2.34, Si34 2.35", "Ge46": "Si53 2.39, Cl84 2.41, Ge33 2.44, Ge38 2.47", "Ge54": "Cl83 2.15, Cl81 2.15, Cl78 2.16, Cl84 2.59", "Cl84": "Ge46 2.41, Ge54 2.59"}, "hirshfeld_charges_e": {"Si43": 0.01, "Ge46": 0.07, "Ge54": 0.33, "Cl84": -0.09}, "moments_muB": {"cell": 0.0, "Si43": -0.54, "Ge54": 0.28, "Ge46": 0.14}, "gap_eV": {"r²SCAN+rVV10": 0.72, "HSE06-D3(BJ)": 1.0}, "dipole_e_Å": -1.05}, {"state": "the path's end", "is": "a minimum", "energy_eV": -0.77, "lengths_Å": {"Ge54–Cl84": 2.13, "Ge46–Cl84": 3.37, "Ge54–Si43": 5.75, "Ge46–Si43": 3.12}, "bonded_neighbours_Å": {"Si43": "Si35 2.37, Si34 2.38, Si51 2.44", "Ge46": "Ge38 2.45, Ge33 2.46, Si53 2.52", "Ge54": "Cl83 2.11, Cl81 2.11, Cl78 2.11, Cl84 2.13", "Cl84": "Ge54 2.13"}, "hirshfeld_charges_e": {"Si43": 0.02, "Ge46": 0.01, "Ge54": 0.4, "Cl84": -0.09}, "gap_eV": {"r²SCAN+rVV10": 0.74, "HSE06-D3(BJ)": 1.09}, "dipole_e_Å": -0.75}, {"state": "the surface after the step", "is": "a minimum", "lengths_Å": {"Ge46–Si43": 3.11}, "bonded_neighbours_Å": {"Si43": "Si35 2.37, Si34 2.38, Si51 2.44", "Ge46": "Ge38 2.45, Ge33 2.46, Si53 2.51"}, "hirshfeld_charges_e": {"Si43": 0.02, "Ge46": 0.01}, "gap_eV": {"r²SCAN+rVV10": 0.72, "HSE06-D3(BJ)": 1.08}, "band_edges_from_the_vacuum_eV": {"r²SCAN+rVV10": {"highest_filled": -6.33, "lowest_empty": -5.61}, "HSE06-D3(BJ)": {"highest_filled": -6.64, "lowest_empty": -5.56}}, "dipole_e_Å": -0.84}, {"state": "the leaving gas", "is": "a molecule of GeCl₄", "lengths_Å": {"Ge54–Cl84": 2.11}, "bonded_neighbours_Å": {"Ge54": "Cl84 2.11, Cl83 2.11, Cl78 2.11, Cl81 2.11", "Cl84": "Ge54 2.11"}, "hirshfeld_charges_e": {"Ge54": 0.41, "Cl84": -0.1}, "homo_lumo_gap_eV": {"r²SCAN+rVV10": 5.28, "HSE06-D3(BJ)": 6.34}}]}, "structures": {"about": "Positions in Å of the reacting groups and the atoms that hold them, with the vacuum along +z. The minima and saddles are r²SCAN+rVV10's. The slab is periodic in its plane, so two bonded atoms may be printed a cell apart.", "the path's start": "Ge33 2.71 5.40 12.50; Si34 5.54 8.34 12.61; Si35 2.75 11.05 12.41; Ge38 0.07 8.38 12.47; Si43 4.15 9.80 13.79; Ge46 1.27 6.76 13.89; Si51 4.96 11.49 15.16; Si53 -0.58 5.98 15.18; Ge54 2.32 7.12 18.71; Cl78 4.03 8.41 19.07; Cl81 0.60 8.12 19.55; Cl83 2.63 5.29 19.81; Cl84 2.84 7.42 15.32", "the saddle": "Ge33 2.72 5.44 12.56; Si34 5.54 8.32 12.61; Si35 2.75 11.03 12.39; Ge38 0.08 8.37 12.48; Si43 4.08 9.72 13.80; Ge46 1.31 6.84 13.98; Si51 4.93 11.44 15.14; Si53 -0.58 5.99 15.18; Ge54 2.82 7.11 18.47; Cl78 4.53 8.23 19.16; Cl81 1.06 8.13 19.16; Cl83 2.85 5.18 19.42; Cl84 2.74 7.18 15.88", "the path's end": "Ge33 2.74 5.51 12.60; Si34 5.52 8.29 12.63; Si35 2.72 10.98 12.39; Ge38 0.05 8.37 12.39; Si43 3.83 9.46 13.83; Ge46 1.62 7.26 13.92; Si51 4.82 11.28 15.12; Si53 -0.31 6.21 15.15; Ge54 3.07 7.26 19.09; Cl78 4.92 8.02 19.78; Cl81 1.48 8.45 19.82; Cl83 2.82 5.26 19.69; Cl84 3.05 7.38 16.96"}, "notes_on_the_results": {"doubts": ["The layer is crowded, with a Cl of the reacting atom 3.07 Å from another atom's, and the energies include that strain or its relief.", "At the path's start Si43–Ge54 parted already. No saddle was located for that, and one may lie higher.", "A rough scan along part of the path rose 0.30 eV above every state that is given. Scans can overshoot, but a higher saddle may have been missed."]}, "run_times": ["search for the lowest product with the learned potential PET-MAD and D3(BJ), 3 runs (82 to 84 atoms): 124 to 259 s each on 16 vCPUs (AMD EPYC, Intel Xeon).", "relaxations with the learned potential PET-MAD and D3(BJ) (84 atoms): 299 s on 8 vCPUs (AMD EPYC).", "search for the step's paths with the learned potential PET-MAD and D3(BJ) (84 atoms): 1,772 s on 16 vCPUs (AMD EPYC).", "starts for a second search with the learned potential PET-MAD and D3(BJ) (84 atoms): 210 s on 8 vCPUs (AMD EPYC).", "searches for saddles and their ends with a learned potential, and not DFT (84 atoms): 58 s on one shared H100.", "single points on a second search's paths with the learned potential PET-MAD and D3(BJ) (84 atoms): 44 s on 4 vCPUs (Intel Xeon).", "first guesses at the step's saddles with the learned potential PET-MAD and D3(BJ) (84 atoms): 392 s on 16 vCPUs (AMD EPYC).", "relaxations with a learned potential, and not DFT (79 atoms): 11 s on one shared H100.", "checks of the proposed structures with the learned potential PET-MAD and D3(BJ) (84 atoms): 40 s on 8 vCPUs (Intel Xeon).", "single points of a molecule or a capped cluster in HSE06-D3(BJ), ωB97M-V, r²SCAN+rVV10, in a triple-zeta basis, in PySCF, 2 runs (34 atoms): 434 to 659 s each on 32 vCPUs (Intel Xeon).", "single points of a molecule or a capped cluster in HSE06-D3(BJ), ωB97M-V, r²SCAN+rVV10, in a triple-zeta basis, in PySCF (29 atoms): 350 s on 16 vCPUs (AMD EPYC).", "single points of a molecule or a capped cluster in HSE06-D3(BJ), ωB97M-V, r²SCAN+rVV10, in a triple-zeta basis, in PySCF (5 atoms): 44 s on 8 vCPUs (Intel Xeon)."]}